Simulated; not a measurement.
{"formula": "Sr4As3", "space_group": "I-43d", "property": "Bader charges", "method": {"name": "r²SCAN+rVV10, with Bader's analysis of the density", "program": "our DFT code", "known_error": "In our tests on over 100 crystals, our DFT code's and VASP's mean charges of an element differed by 0.01 e in the median, and by about 0.3 e at most, in perchlorates, where our DFT code's match a calculation with all the electrons."}, "notes": ["A Bader charge is not an oxidation state: in a salt it's usually smaller, and in an alloy it also counts how the atoms share the space.", "Our own script averages the atoms' charges, and gives any maximum of the density on a bond between two like atoms of a non-metal or metalloid to those atoms.", "Electrons between the atoms, as in an electride, count as an atom's unless the density has a maximum there."], "values": {"mean_charges_e": {"Sr": 1.38, "As": -1.84}, "mean_basin_volumes_Å3": {"Sr": 20.4, "As": 42.4}}, "structure": {"cell": {"a": 9.413}, "sites": [["Sr", "16c", 0.0703, 0.0703, 0.0703], ["As", "12a", 0.375, 0, 0.25]], "relaxed_in": "r²SCAN+rVV10", "starting_structure": "a calculated one from the Alexandria database"}, "ground_state": {"method": "r²SCAN+rVV10", "program": "our DFT code", "energy_above_hull_meV_per_atom": 44, "magnetic_order": "none"}, "notes_on_the_results": {"notes": ["The remaining notes are on the crystal's structure and ground state.", "The crystal lies 44 meV per atom above another structure of this formula, a measured one (COD 8103902) in space group Pbam."]}, "run_times": {"this_property": ["Our DFT code, r²SCAN+rVV10 single point with Bader charges (14 atoms, 6×6×6 k-mesh): 56 s on 4 vCPUs (Intel Xeon)."]}}